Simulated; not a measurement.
{"formula": "La5ZnPb3", "space_group": "P6_3/mcm", "property": "electric field gradients and quadrupole couplings", "method": {"name": "r²SCAN", "program": "dft", "known_error": "In our tests on 74 crystals, none a known magnet or with a U, 83 quadrupole couplings lay typically 10% from the measured ones, but small ones can be far off, and in four salts with nearly degenerate d orbitals Fe's Mössbauer splittings were mostly 1.6 to 3 times too large."}, "notes": ["The gradients are for atoms at rest. Vzz is the tensor's principal value of largest size. A coupling is the size of eQVzz/h, for the isotope's tabulated quadrupole moment Q (Stone, IAEA, INDC(NDS)-0833, 2021). A site's number counts its element's sites in the structure's order.", "Spin–orbit coupling is left out, which can move the gradients at and beside Pb. In our tests it moved some heavy elements' by next to nothing, and Bi's in Bi₂Se₃ by over half.", "We haven't compared a gradient at Pb with measurement, so the known error doesn't cover it.", "The gradients are those of the magnetic state, whose order, uneven filling of the orbitals or slight distortion can give a site a gradient or an asymmetry that the structure's symmetry forbids. Where it makes a site's atoms differ, the largest is given. An NQR line leaves out the hyperfine field of that order, which would split it.", "The remaining notes are on the crystal's structure and ground state.", "r²SCAN can give a metal moments that are too large, or that the real one lacks, and can choose the wrong order."], "caution": "Some of these results are doubtful; see the notes after them.", "structure": {"cell": {"a": 9.834, "c": 6.955}, "sites": [["La", "4d", "1/3", "2/3", 0], ["La", "6g", 0.2696, 0, 0.25], ["Zn", "2b", 0, 0, 0], ["Pb", "6g", 0.6235, 0, 0.25]], "relaxed_in": "r²SCAN", "starting_structure": "a calculated one from the Materials Project"}, "values": {"sites": {"La1": {"Vzz_1e21_V_per_m2": 8.75, "asymmetry": 0.0, "Vzz_axis": "along c (towards a neighbouring La)", "isotope": "139La", "quadrupole_coupling_size_MHz": 43.6, "highest_NQR_line_MHz": 9.34}, "La2": {"Vzz_1e21_V_per_m2": -3.05, "asymmetry": 0.29, "Vzz_axis": "at right angles to c", "isotope": "139La", "quadrupole_coupling_size_MHz": 15.2, "highest_NQR_line_MHz": 3.23}, "Zn": {"Vzz_1e21_V_per_m2": -3.57, "asymmetry": 0.0, "isotope": "67Zn", "quadrupole_coupling_size_MHz": 10.5, "highest_NQR_line_MHz": 3.16}, "Pb": {"Vzz_1e21_V_per_m2": -15.3, "asymmetry": 0.75}}}, "ground_state": {"method": "r²SCAN", "program": "dft", "energy_above_hull_meV_per_atom": 38, "magnetic_order": "ferromagnetic"}, "notes_on_the_results": {"notes": ["At Zn and Pb, a coarser mesh of k-points may change the gradient by up to a quarter, or by 0.04 × 10²¹ V/m² where it is small."]}, "run_times": {"this_property": ["r²SCAN single point with electric field gradients, 2 runs (18 atoms, spin-polarised): 36 s (175 k-points) and 2.1 min (441 k-points) on 16 vCPUs (AMD EPYC)."]}}